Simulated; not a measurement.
{"title": "Solution and diffusion of H in amorphous Ti₄₇N₃₃O₂₀", "host": "amorphous Ti₄₇N₃₃O₂₀", "guest": "H", "method": "Plane-wave PAW DFT in VASP 6.6.1, as means over periodic cells of 100 to 120 atoms that learned potentials quenched. The learned potential PET-MAD-S 1.6 mapped the guest's sites and hops. r²SCAN chose among them, and relaxed the lowest site and the highest saddle. PBEsol and RPBE are single points on those structures, scaled to their own volumes of the host, and may themselves prefer others. The searches, relaxations and vibrations used 400 eV, the k-point (¼, ¼, ¼), Gaussian smearing of 0.15 eV and, for most elements, cheaper PAW files. The final single points used 500 eV, a shifted 2×2×2 mesh and smearing of 0.1 eV, extrapolated to none, with the files H_GW, N_GW_new, O_GW_new, Ti_sv. Atoms were moved without spin. r²SCAN's final run was repeated from starting moments for the glass alone, and for another structure if that or a rough test of its own gained over 0.01 eV. The lower counts, and the other methods have no spin. r²SCAN favours moments, so a few μB in a cell needn't mean that the real glass is magnetic. The potential's own forces on the glass alone were subtracted from it, and we added weak springs against the glass's rearrangements, which it puts too low. Sites and tops were ranked by DFT's single points, less the potential's estimate of their further relaxation, and it also chose the steps of DFT's relaxations. The highest saddle was converged on DFT's forces, has a negative curvature along its mode, and was relaxed to both sides. The energies of the other sites and tops are r²SCAN's single points at structures that the potential relaxed, and so are too high, and can lie over the converged saddle. The chain's neighbours and jumps are all the potential's, and its sample of places is spread evenly over the potential's ranking.", "lab_check": "This sort of case hasn't been checked against measurements. For H in metallic glasses, the same calculation mostly gave barriers that were too high, by 30 to 80%, and too low a D.", "known_errors": "Six cells with H, O or F were repeated in r²SCAN in four ways: on a 3×3×3 mesh, at 600 eV with more exact PAW files, relaxed on the final settings, and in a second program (our DFT code). The activation energy of diffusion moved by at most 0.08 eV or 6%, and the solution energy by at most 0.03 eV or 14% for H, and 0.11 eV or 3% for O and F. The search can err by more. A harder map, from another seed, changed neither energy in three cells with H. In six with O or F it left the solution energy alone, and changed the activation energy by −7 to +3%, or once by −13% through a fall of the glass's own. In three with Cl it moved the solution energy by −0.9 to +0.2 eV (up to 70%), and the activation energy by −8 to +39%. Relaxing four more sites in DFT gave a lower total energy in 2 of 12 cells with O or F, by 8 and 24% of the activation energy, perhaps through falls of the glass's own. No other guest had these tests. They came before a further search, with the guest in each host atom's place, which a cell names if it had it. Between the cells of one glass, the activation energy of diffusion has a standard deviation of about 15%. The solution energy's is 0.06 eV for H in alloys and 0.2 eV in nitrides and carbides (of a typical 0.4 eV), 0.2 to 0.3 eV for N, O and F (about 10%), 0.3 to 0.4 eV for B, C and Cl (35 to 50%), and 0.2, 0.45 and 0.7 eV for He, S and Ar (about 20%). Br's is 0.7 eV, as large as its typical value. A smaller difference between two hosts may be chance.", "the_host": {"cells": "3 periodic cells with no surface, chosen from four or five for a low energy and no strong Bragg peak, though so small a cell can be partly ordered or demixed. Learned potentials quenched them from the melt (NEP89, under 1 GPa, at about 400 K/ps; PET-MAD-S 1.6 at about 700 K/ps), with springs to keep hot anions from pairing. The learned PET-MAD-S 1.6 annealed each briefly and kept whichever of 400 or more local disturbances, swaps of unlike atoms among them, lowered it, and r²SCAN relaxed it to about zero stress, in our DFT code, which also gave its density and modulus. Such a glass can still settle further, and a deposited film can be more porous, less pure or crystalline.", "atoms_in_a_cell": {"N": 40, "O": 24, "Ti": 56}, "density_g_cm3": 4.66, "rough_bulk_modulus_GPa": 180.0}, "definitions": "The guest is one added, neutral atom in a cell of fixed size. No atom is taken out, so a slow reaction with the film could end lower. Its solution energy is that of the lowest site found, over the glass and one atom's share of H₂ gas, in the same method. The activation energy of permeation is that of the highest saddle on the lowest chain of hops found that repeats without end, in whichever direction is easiest, from the same zero, and can be negative. That of diffusion is the difference of the two. Both are for a dilute guest that has found the lowest site, with no pores, surfaces or other guests, and none of the three includes vibrations. A chain restores the glass once in each period, so any easier way that leaves it changed, as by trading places with its atoms, is missed. Sites at which the potential shows that the glass has had a fall of its own aren't used. Where DFT still finds that the glass's moves at the site or the saddle lower it without the guest, that energy counts from the lower glass. The guest's own damage can hide such a fall, and none is taken out of the total energies of the chain and the other places. Vibrations are the guest's own, harmonic, with the host held, and at the saddle the two highest count. All three can be real there, since the unstable mode also moves the host. A zero-point term is to be added to its energy. D can be off by several orders of magnitude, and by most when cold. It's the chain's mean squared jump times the quantum harmonic rate from the lowest site over the highest saddle, with no tunnelling, no other sites filled and no other saddles. Its mean over the cells is geometric. A partial volume comes from the rise in pressure and the host's rough bulk modulus, and so does the estimated change at a relaxed volume, which isn't included in any value. Neighbours are at most 15% farther than the nearest atom, or 28% once each distance is divided by the sum of the two covalent radii. atoms_near gives the x, y and z from the guest, in Å, of the atoms within 3.4 Å. Charges are Bader's.", "means_over_the_cells": {"solution_energy_eV": {"r²SCAN": -0.55, "PBEsol": -0.62, "RPBE": -0.31}, "activation_energy_of_permeation_eV": {"r²SCAN": 1.2, "PBEsol": 1.01, "RPBE": 1.31}, "activation_energy_of_diffusion_eV": {"r²SCAN": 1.75, "PBEsol": 1.63, "RPBE": 1.62}, "zero-point_terms_eV": {"r²SCAN": {"solution_energy": 0.08, "activation_energy_of_permeation": 0.02, "activation_energy_of_diffusion": -0.06}}, "log10_of_D_in_m²_per_s": {"25 °C": {"r²SCAN": -35.2, "PBEsol": -33.2, "RPBE": -33.1, "spread": 2.1}, "100 °C": {"r²SCAN": -29.4, "PBEsol": -27.8, "RPBE": -27.7, "spread": 1.7}, "400 °C": {"r²SCAN": -19.0, "PBEsol": -18.1, "RPBE": -18.1, "spread": 0.9}}, "log10_of_the_ideal_gas's_pressure_in_bar_that_half_fills_the_lowest_site": {"25 °C": {"r²SCAN": -10.6, "PBEsol": -13.1, "RPBE": -2.8, "spread": 10.3}, "100 °C": {"r²SCAN": -7.1, "PBEsol": -9.1, "RPBE": -0.9, "spread": 8.2}, "400 °C": {"r²SCAN": -0.8, "PBEsol": -1.9, "RPBE": 2.6, "spread": 4.6}}}, "methods_agree_on_the_sign_of": {"solution_energy": true, "activation_energy_of_permeation": true}, "methods'_spread_as_a_%_of_the_activation_energy_of_diffusion": 7, "by_cell": {"cell 1": {"search": "On the potential, 450 starts, 100 shakes of the lower sites and 450 rough paths gave sites at 148 places over 1 Å apart, and 47 saddles. No saddles were found to join 5 of the paths that were refined, which count by their highest points.", "solution_energy_eV": {"r²SCAN": -0.46, "PBEsol": -0.52, "RPBE": -0.25}, "activation_energy_of_permeation_eV": {"r²SCAN": 1.42, "PBEsol": 0.85, "RPBE": 1.36}, "activation_energy_of_diffusion_eV": {"r²SCAN": 1.89, "PBEsol": 1.38, "RPBE": 1.61}, "r²SCAN": {"lowest_site": {"neighbours_Å": "Ti 1.80, Ti 1.82, Ti 1.93", "charge_e": -0.6, "cell's_moment_μB": {"with_the_guest": 1.3, "glass_alone": 1.26}, "wavenumbers_per_cm": "820, 1425, 1609", "partial_volume_Å³": 2.2, "estimated_change_at_a_relaxed_volume_eV": 0.0, "host's_largest_move_Å": "O 0.16", "without_the_guest": "the glass relaxes back", "atoms_near": "Ti 0.05 1.50 0.99; Ti -0.82 0.67 -1.48; Ti 1.91 -0.11 -0.26; O 0.96 -1.73 0.86; O -0.96 -1.30 -1.73; O 1.78 0.68 1.54; N 1.04 0.54 -2.29; Ti -0.55 -1.39 2.16; O -2.18 -1.40 0.80; N -0.22 2.70 -0.74; N -1.20 0.63 2.48; Ti -2.65 0.42 1.12; Ti 0.75 -1.52 -2.55; Ti 1.50 2.41 -1.72; N 2.51 -1.34 -1.72"}, "highest_saddle": {"neighbours_Å": "O 1.24, N 1.37, Ti 2.08, Ti 2.33", "charge_e": 0.48, "cell's_moment_μB": {"with_the_guest": 0.97, "glass_alone": 1.26}, "wavenumbers_per_cm": "1380i, 1041, 1540", "partial_volume_Å³": 2.5, "estimated_change_at_a_relaxed_volume_eV": 0.0, "host's_largest_move_Å": "Ti 0.48", "without_the_guest": "the glass relaxes back", "atoms_near": "O 1.11 0.55 0.00; N -1.06 -0.86 -0.13; Ti 1.18 -1.33 -1.09; Ti -1.17 0.71 1.89; N -0.67 2.45 0.90; N 0.22 -0.33 2.84; Ti -1.91 2.05 -0.67; Ti 1.39 2.39 1.04; Ti -0.87 -2.84 0.51; O 1.69 0.21 -2.50; O -0.68 1.90 -2.26; Ti -2.89 -0.91 0.60; N 1.08 -2.91 0.21; Ti 1.32 2.08 -2.03; N -3.07 1.09 0.70"}, "total_energies_over_the_lowest_site's_on_the_searches'_settings_eV": {"an_even_sample_of_the_places": [["2 Ti", 0.33], ["1 N, 2 Ti", 1.09], ["1 N, 4 Ti", 1.15], ["1 O", 1.23], ["1 N, 2 Ti", 1.6], ["1 N, 2 Ti", 1.66], ["1 N, 4 Ti", 2.02], ["1 N, 4 Ti", 2.15], ["2 N, 1 O, 3 Ti", 2.51], ["1 N, 3 Ti", 2.92]], "one_period_of_the_chain": [{"from": "1 N, 1 Ti", "site_eV": 1.15, "jump_Å": 3.1, "through": "1 O, 2 Ti", "converged_saddle_eV": 1.81}, {"from": "1 O", "site_eV": 0.78, "jump_Å": 0.8, "through": "1 N, 1 O, 4 Ti", "top_eV": 0.94}, {"from": "1 N, 2 Ti", "site_eV": 0.61, "jump_Å": 2.3, "through": "1 N, 2 Ti", "top_eV": 1.11}, {"from": "1 N, 2 Ti", "site_eV": 1.09, "jump_Å": 2.6, "through": "1 N, 2 Ti", "top_eV": 1.72}, {"from": "2 Ti", "site_eV": 0.33, "jump_Å": 3.2, "through": "2 Ti", "top_eV": 1.11}, {"from": "3 Ti", "site_eV": 1.01, "jump_Å": 2.4, "through": "3 Ti", "top_eV": 1.59}, {"from": "1 Ti", "site_eV": 1.35, "jump_Å": 1.1, "through": "1 N, 1 Ti", "top_eV": 1.67}, {"from": "1 N, 1 Ti", "site_eV": 1.07, "jump_Å": 0.2, "through": "1 N, 1 Ti", "top_eV": 1.11}]}}}, "cell 2": {"search": "On the potential, 450 starts, 100 shakes of the lower sites and 170 rough paths gave sites at 133 places over 1 Å apart, and 20 saddles. No saddles were found to join 2 of the paths that were refined, which count by their highest points.", "solution_energy_eV": {"r²SCAN": -0.66, "PBEsol": -0.75, "RPBE": -0.43}, "activation_energy_of_permeation_eV": {"r²SCAN": 1.01, "PBEsol": 1.07, "RPBE": 1.24}, "activation_energy_of_diffusion_eV": {"r²SCAN": 1.67, "PBEsol": 1.82, "RPBE": 1.67}, "r²SCAN": {"lowest_site": {"neighbours_Å": "Ti 2.00, Ti 2.00, Ti 2.02, Ti 2.40", "charge_e": -0.69, "cell's_moment_μB": {"with_the_guest": 0.0, "glass_alone": 0.0}, "wavenumbers_per_cm": "755, 958, 1205", "partial_volume_Å³": 0.6, "estimated_change_at_a_relaxed_volume_eV": 0.0, "host's_largest_move_Å": "Ti 0.12", "without_the_guest": "the glass relaxes back", "atoms_near": "Ti -1.46 0.73 -1.16; Ti -0.40 1.11 1.62; Ti 2.00 0.04 0.29; Ti -0.07 -1.96 -1.39; N 1.82 -1.37 -1.23; N 1.27 2.10 0.98; O -1.62 -0.72 2.01; N -2.00 1.71 0.51; O -0.54 -2.58 0.63; Ti 0.16 -1.71 2.16; N -2.03 -1.36 -1.39; N 2.02 -1.66 1.55; N -0.42 1.98 -2.32; Ti 1.14 2.68 -1.00; O 2.64 1.16 -1.31; Ti -2.49 -2.08 0.60; O 0.49 -0.12 3.29"}, "highest_saddle": {"neighbours_Å": "Ti 1.74", "charge_e": -0.45, "cell's_moment_μB": {"with_the_guest": 0.0, "glass_alone": 0.0}, "wavenumbers_per_cm": "264, 928, 1591", "partial_volume_Å³": 2.0, "estimated_change_at_a_relaxed_volume_eV": 0.0, "host's_largest_move_Å": "O 0.40", "without_the_guest": "the glass relaxes back", "atoms_near": "Ti -1.25 1.21 0.05; O -0.81 -1.82 -1.18; N 2.26 -0.24 -0.44; O 0.30 2.02 -1.10; N -2.12 -0.27 1.27; O -0.35 1.74 1.84; Ti 1.49 0.70 -2.04; Ti -0.71 -0.02 2.54; Ti 1.38 -1.94 -1.38; O 0.97 -0.92 2.50; Ti -2.52 -1.37 -0.24; N -2.57 0.45 -1.32; Ti 2.61 -0.38 1.45; O 1.14 -2.93 0.35; Ti -1.50 -0.26 -2.91"}, "total_energies_over_the_lowest_site's_on_the_searches'_settings_eV": {"an_even_sample_of_the_places": [["3 Ti", 0.47], ["4 Ti", 1.08], ["3 Ti", 1.24], ["1 N, 3 Ti", 1.58], ["1 N, 3 Ti", 1.84], ["1 O, 1 Ti", 2.12], ["1 N, 3 Ti", 2.08], ["1 O, 3 Ti", 2.29], ["1 N, 3 Ti", 2.53], ["1 N, 4 Ti", 2.94]], "one_period_of_the_chain": [{"from": "3 Ti", "site_eV": 1.35, "jump_Å": 2.3, "through": "1 Ti", "converged_saddle_eV": 1.66}, {"from": "1 O, 3 Ti", "site_eV": 0.73, "jump_Å": 1.2, "through": "1 O, 3 Ti", "top_eV": 1.09}, {"from": "4 Ti", "site_eV": 1.08, "jump_Å": 2.8, "through": "3 Ti", "top_eV": 1.18}, {"from": "4 Ti", "site_eV": 0.03, "jump_Å": 1.7, "saddle": "none on the potential"}, {"from": "2 Ti", "site_eV": 0.46, "jump_Å": 0.5, "saddle": "none on the potential"}, {"from": "3 Ti", "site_eV": 0.47, "jump_Å": 1.6, "through": "2 Ti", "top_eV": 0.52}, {"from": "3 Ti", "site_eV": 0.35, "jump_Å": 2.7, "through": "3 Ti", "top_eV": 1.74}, {"from": "3 Ti", "site_eV": 1.25, "jump_Å": 2.0, "through": "1 Ti", "rough_path's_top_eV": 1.58}]}}}, "cell 3": {"search": "On the potential, 449 starts, 100 shakes of the lower sites and 307 rough paths gave sites at 138 places over 1 Å apart, and 54 saddles. No saddles were found to join 4 of the paths that were refined, which count by their highest points.", "solution_energy_eV": {"r²SCAN": -0.52, "PBEsol": -0.59, "RPBE": -0.27}, "activation_energy_of_permeation_eV": {"r²SCAN": 1.17, "PBEsol": 1.11, "RPBE": 1.32}, "activation_energy_of_diffusion_eV": {"r²SCAN": 1.69, "PBEsol": 1.7, "RPBE": 1.59}, "r²SCAN": {"lowest_site": {"neighbours_Å": "Ti 1.84, Ti 1.92, Ti 1.95, Ti 2.19", "charge_e": -0.65, "cell's_moment_μB": {"with_the_guest": 0.0, "glass_alone": 0.0}, "wavenumbers_per_cm": "595, 1295, 1609", "partial_volume_Å³": 0.8, "estimated_change_at_a_relaxed_volume_eV": 0.0, "host's_largest_move_Å": "N 0.10", "without_the_guest": "the glass relaxes back", "atoms_near": "Ti -1.46 0.52 1.00; Ti 0.62 1.72 -0.57; Ti 1.42 -1.32 -0.01; Ti -1.21 -0.72 -1.68; N 1.95 0.26 -1.21; N -1.99 -1.31 0.24; N -0.27 2.14 1.27; N -0.58 1.26 -2.24; N 0.72 -2.08 -1.60; N 0.70 -2.15 1.75; N -0.98 -0.21 2.72; Ti 1.12 -0.16 -2.95; Ti -1.41 -2.20 2.09; N 2.29 2.43 0.49; Ti 0.87 -0.65 3.20"}, "highest_saddle": {"neighbours_Å": "Ti 1.92, Ti 2.11, O 2.17, Ti 2.27, Ti 2.45", "charge_e": -0.59, "cell's_moment_μB": {"with_the_guest": 1.47, "glass_alone": 0.0}, "wavenumbers_per_cm": "324i, 1061, 1291", "partial_volume_Å³": 4.0, "estimated_change_at_a_relaxed_volume_eV": 0.0, "host's_largest_move_Å": "O 1.14", "without_the_guest": "the glass relaxes back", "atoms_near": "Ti -1.01 1.62 0.23; Ti 1.70 0.52 -1.13; O 0.83 1.96 -0.45; Ti -1.27 -0.35 -1.85; N -2.30 -0.22 -0.23; Ti -0.77 -0.62 2.24; N 0.32 -2.14 1.18; O -0.45 -2.08 -1.50; Ti 1.40 1.73 1.51; N 2.64 -0.74 0.18; O 0.53 0.24 -2.73; Ti -1.33 -2.48 0.20; Ti 1.49 -2.47 -0.47; O -1.66 1.09 2.14; N -1.58 1.63 -1.98; N 1.05 0.11 2.91; Ti 2.06 -1.56 2.06"}, "total_energies_over_the_lowest_site's_on_the_searches'_settings_eV": {"an_even_sample_of_the_places": [["3 Ti", 0.66], ["3 Ti", 0.96], ["1 O", 1.19], ["1 O", 1.6], ["2 Ti", 1.59], ["1 N, 3 Ti", 1.71], ["1 O, 3 Ti", 1.91], ["1 N, 3 Ti", 2.23], ["1 O, 3 Ti", 2.36], ["1 N, 3 Ti", 2.91]], "one_period_of_the_chain": [{"from": "3 Ti", "site_eV": 0.96, "jump_Å": 2.3, "through": "1 O, 4 Ti", "converged_saddle_eV": 1.78}, {"from": "1 O, 3 Ti", "site_eV": 1.15, "jump_Å": 0.1, "through": "1 O, 3 Ti", "top_eV": 1.24}, {"from": "1 O, 3 Ti", "site_eV": 1.15, "jump_Å": 2.3, "through": "1 O, 3 Ti", "top_eV": 1.32}, {"from": "3 Ti", "site_eV": 0.66, "jump_Å": 2.1, "through": "1 N, 4 Ti", "top_eV": 1.74}, {"from": "1 N, 2 Ti", "site_eV": 1.69, "jump_Å": 0.6, "through": "1 N, 2 Ti", "top_eV": 1.7}, {"from": "1 N, 3 Ti", "site_eV": 1.37, "jump_Å": 1.6, "through": "1 N, 4 Ti", "rough_path's_top_eV": 1.56}, {"from": "3 Ti", "site_eV": 0.98, "jump_Å": 0.1, "through": "3 Ti", "top_eV": 0.95}, {"from": "3 Ti", "site_eV": 0.41, "jump_Å": 1.6, "through": "1 O, 2 Ti", "top_eV": 1.82}, {"from": "1 O", "site_eV": 1.38, "jump_Å": 2.3, "through": "1 O, 2 Ti", "top_eV": 1.66}, {"from": "1 O, 2 Ti", "site_eV": 1.37, "jump_Å": 0.8, "through": "2 O, 2 Ti", "top_eV": 1.41}, {"from": "1 O, 1 Ti", "site_eV": 1.11, "jump_Å": 1.1, "through": "2 O, 6 Ti", "top_eV": 1.79}, {"from": "1 O", "site_eV": 1.25, "jump_Å": 1.0, "through": "1 O, 1 Ti", "top_eV": 1.24}, {"from": "1 O", "site_eV": 1.19, "jump_Å": 1.6, "through": "1 O, 3 Ti", "top_eV": 1.52}, {"from": "3 Ti", "site_eV": 0.59, "jump_Å": 2.7, "through": "1 O, 2 Ti", "top_eV": 1.68}, {"from": "1 O, 3 Ti", "site_eV": 1.55, "jump_Å": 1.8, "through": "1 N, 3 Ti", "top_eV": 1.57}, {"from": "3 Ti", "site_eV": 0.75, "jump_Å": 2.3, "through": "1 N, 3 Ti", "top_eV": 1.84}, {"from": "2 Ti", "site_eV": 1.59, "jump_Å": 1.6, "through": "2 Ti", "top_eV": 1.54}]}}}}, "run_times": ["r²SCAN relaxation of the glass alone, in VASP, 3 runs (120 atoms): 713 to 807 s each on 16 vCPUs (AMD EPYC, Intel Xeon).", "a map of the guest's sites and hops on the learned potential PET-MAD-S 1.6, 3 runs (121 atoms): 2,117 to 4,971 s each on 32 vCPUs (AMD EPYC, Intel Xeon).", "r²SCAN single points, relaxations and vibrations at the guest's sites, in VASP, 4 runs (121 atoms): 663 to 3,568 s each on 32 vCPUs (AMD EPYC, Intel Xeon).", "final r²SCAN single point without spin, in VASP, 11 runs (120 to 121 atoms): 814 to 1,901 s each on 32 vCPUs (AMD EPYC, Intel Xeon).", "final r²SCAN single point with spin, in VASP, 8 runs (120 to 121 atoms): 1,710 to 3,769 s each on 32 vCPUs (AMD EPYC).", "r²SCAN single points with and without spin, in VASP, 8 runs (120 to 121 atoms): 703 to 2,128 s each on 16 vCPUs (AMD EPYC, Intel Xeon).", "final PBEsol single point without spin, in VASP, 11 runs (120 to 121 atoms): 313 to 598 s each on 32 vCPUs (AMD EPYC, Intel Xeon).", "final RPBE single point without spin, in VASP, 11 runs (120 to 121 atoms): 450 to 998 s each on 32 vCPUs (AMD EPYC, Intel Xeon).", "r²SCAN relaxation of the glass with its guest taken out, in VASP, 7 runs (120 atoms): 588 to 1,645 s each on 16 vCPUs (AMD EPYC, Intel Xeon).", "r²SCAN single points, saddles and vibrations along the guest's chains of hops, in VASP, 3 runs (121 atoms): 4,081 to 11,716 s each on 32 vCPUs (AMD EPYC, Intel Xeon).", "r²SCAN single points of the guest's gas or crystal, in VASP (2 atoms): 302 s on 16 vCPUs (AMD EPYC).", "PBEsol single points of the guest's gas or crystal, in VASP (2 atoms): 202 s on 16 vCPUs (AMD EPYC).", "RPBE single points of the guest's gas or crystal, in VASP (2 atoms): 217 s on 16 vCPUs (AMD EPYC)."]}